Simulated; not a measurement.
{"formula": "BaLu2O4", "space_group": "Pnma", "property": "phonon spectrum", "method": {"name": "harmonic phonons by finite displacements in r²SCAN", "program": "The DFT code for the forces and phonopy 4.13 for the interpolation, with our own scripts for the force constants and sums", "known_error": "In our tests of r²SCAN on insulators without moments, the highest optical frequency at Γ, without any longitudinal shift, was typically 1.3% from the measured one (91 crystals) and the entropy at 298 K 1.2% (62), with nine in ten within about 6 and 4%, but one soft polar mode was 30% too low."}, "notes": ["The force constants are from frozen waves at 12 distinct wavevectors, on a superlattice that is at least 13 Å across.", "The LO–TO splitting is from Born charges and ε∞ found by perturbation theory with r²SCAN.", "The sums over the modes are given whether or not the crystal survives to each temperature, and leave out anharmonicity and thermal expansion.", "An instability between the calculated wavevectors could be missed, as could a weak one to a uniform strain.", "The Debye temperature is that of a Debye spectrum with the same mean frequency, and can lie far from the usual one, which rests on the sound waves.", "The dispersion's lines are in the reciprocal axes of the conventional cell, and run from Γ up to the wave that doubles the primitive cell. A point with * is interpolated, which is least sure for the lowest branches, and can make a real mode imaginary. At ζ = 0 the longitudinal modes have their shift for that direction.", "Wavevectors q are in the reciprocal axes of the conventional cell.", "The remaining notes are on the crystal's structure and ground state.", "The gap in r²SCAN is typically 20 to 30% too narrow, by our tests."], "caution": "The crystal's structure or ground state is in some doubt; see the notes after the results.", "values": {"has_imaginary_modes": false, "highest_frequency_cm-1": 582, "optical_frequencies_at_gamma_cm-1": [51, 65, 67, 68, 68, 71, 72, 72, 77, 78, 80, 82, 85, 91, 93, 93, 96, 98, 101, 115, 119, 123, 129, 142, 149, 155, 162, 165, 170, 175, 178, 181, 184, 226, 226, 244, 249, 249, 253, 268, 270, 276, 279, 287, 290, 293, 297, 301, 326, 330, 332, 336, 336, 336, 349, 349, 365, 372, 380, 381, 382, 383, 384, 393, 394, 395, 422, 426, 442, 446, 466, 478, 492, 500, 546, 546, 551, 574, 575, 575, 581], "frequencies_at_zone_boundary_cm-1": {"q = (0, 0, 1/2)": [36, 36, 38, 38, 65, 65, 66, 66, 73, 73, 76, 76, 80, 80, 83, 83, 84, 84, 93, 93, 95, 95, 118, 118, 133, 133, 144, 144, 158, 158, 166, 166, 177, 177, 184, 184, 226, 226, 254, 254, 262, 262, 263, 263, 281, 281, 290, 290, 301, 301, 319, 319, 334, 334, 337, 337, 352, 352, 360, 360, 375, 375, 388, 388, 390, 390, 393, 393, 423, 423, 443, 443, 470, 470, 496, 496, 544, 544, 551, 551, 573, 573, 581, 581], "q = (1/2, 0, 0)": [40, 40, 44, 44, 60, 60, 72, 72, 74, 74, 76, 76, 78, 78, 84, 84, 84, 84, 94, 94, 99, 99, 120, 120, 124, 124, 140, 140, 149, 149, 172, 172, 177, 177, 191, 191, 216, 216, 246, 246, 260, 260, 268, 268, 281, 281, 286, 286, 308, 308, 331, 331, 331, 331, 341, 341, 349, 349, 369, 369, 380, 380, 384, 384, 394, 394, 394, 394, 413, 413, 436, 436, 473, 473, 495, 495, 544, 544, 550, 550, 574, 574, 580, 580], "q = (1/2, 0, 1/2)": [50, 50, 52, 52, 52, 52, 56, 56, 72, 72, 76, 76, 87, 87, 94, 94, 95, 95, 97, 97, 103, 103, 108, 108, 120, 120, 121, 121, 161, 161, 168, 168, 178, 178, 189, 189, 226, 226, 238, 238, 268, 268, 270, 270, 278, 278, 290, 290, 310, 310, 328, 328, 330, 330, 331, 331, 352, 352, 375, 375, 377, 377, 388, 388, 393, 393, 396, 396, 415, 415, 434, 434, 473, 473, 493, 493, 544, 544, 550, 550, 574, 574, 581, 581], "q = (0, 1/2, 1/2)": [76, 76, 80, 80, 87, 87, 89, 89, 111, 111, 115, 115, 117, 117, 118, 118, 124, 124, 131, 131, 133, 133, 140, 140, 158, 158, 169, 169, 185, 185, 189, 189, 196, 196, 199, 199, 228, 228, 247, 247, 251, 251, 252, 252, 308, 308, 314, 314, 323, 323, 338, 338, 341, 341, 352, 352, 372, 372, 378, 378, 390, 390, 398, 398, 407, 407, 416, 416, 416, 416, 430, 430, 437, 437, 443, 443, 518, 518, 520, 520, 528, 528, 539, 539], "q = (0, 1/2, 0)": [77, 77, 80, 80, 86, 86, 90, 90, 109, 109, 111, 111, 118, 118, 122, 122, 128, 128, 128, 128, 134, 134, 142, 142, 157, 157, 168, 168, 185, 185, 189, 189, 195, 195, 200, 200, 237, 237, 242, 242, 248, 248, 254, 254, 310, 310, 310, 310, 326, 326, 340, 340, 342, 342, 351, 351, 366, 366, 376, 376, 393, 393, 397, 397, 401, 401, 408, 408, 430, 430, 436, 436, 437, 437, 439, 439, 517, 517, 518, 518, 533, 533, 535, 535], "q = (1/2, 1/2, 1/2)": [78, 78, 78, 78, 86, 86, 86, 86, 113, 113, 113, 113, 122, 122, 122, 122, 125, 125, 125, 125, 139, 139, 139, 139, 162, 162, 162, 162, 185, 185, 185, 185, 199, 199, 199, 199, 239, 239, 239, 239, 253, 253, 253, 253, 317, 317, 317, 317, 329, 329, 329, 329, 342, 342, 342, 342, 378, 378, 378, 378, 392, 392, 392, 392, 408, 408, 408, 408, 427, 427, 427, 427, 439, 439, 439, 439, 516, 516, 516, 516, 536, 536, 536, 536], "q = (1/2, 1/2, 0)": [80, 80, 80, 80, 86, 86, 86, 86, 109, 109, 109, 109, 121, 121, 121, 121, 130, 130, 130, 130, 140, 140, 140, 140, 160, 160, 160, 160, 185, 185, 185, 185, 199, 199, 199, 199, 240, 240, 240, 240, 251, 251, 251, 251, 317, 317, 317, 317, 327, 327, 327, 327, 345, 345, 345, 345, 372, 372, 372, 372, 397, 397, 397, 397, 404, 404, 404, 404, 430, 430, 430, 430, 439, 439, 439, 439, 517, 517, 517, 517, 535, 535, 535, 535]}, "dispersion_cm-1": {"(ζ, 0, 0)": {"ζ = 0": [0, 0, 0, 51, 65, 67, 68, 68, 71, 72, 72, 77, 78, 80, 82, 85, 91, 93, 93, 96, 98, 101, 115, 119, 123, 129, 142, 149, 162, 163, 165, 170, 175, 178, 181, 184, 226, 227, 246, 249, 253, 260, 268, 270, 276, 279, 287, 293, 297, 301, 325, 330, 331, 335, 336, 336, 349, 349, 365, 372, 380, 381, 382, 383, 384, 393, 394, 395, 412, 422, 442, 446, 464, 478, 492, 500, 541, 546, 550, 551, 574, 575, 575, 581], "ζ = 1/4*": [21, 23, 40, 51, 59, 63, 65, 70, 71, 73, 74, 78, 78, 78, 83, 85, 90, 92, 94, 97, 102, 106, 110, 112, 126, 135, 137, 138, 157, 160, 169, 170, 176, 176, 187, 188, 218, 228, 233, 255, 256, 266, 267, 268, 275, 279, 287, 292, 303, 305, 329, 330, 331, 334, 337, 338, 349, 349, 366, 375, 379, 380, 381, 384, 384, 393, 395, 401, 411, 417, 440, 441, 468, 477, 492, 498, 542, 545, 550, 551, 574, 574, 577, 581], "ζ = 1/2": [40, 40, 44, 44, 60, 60, 72, 72, 74, 74, 76, 76, 78, 78, 84, 84, 84, 84, 94, 94, 99, 99, 120, 120, 124, 124, 140, 140, 149, 149, 172, 172, 177, 177, 191, 191, 216, 216, 246, 246, 260, 260, 268, 268, 281, 281, 286, 286, 308, 308, 331, 331, 331, 331, 341, 341, 349, 349, 369, 369, 380, 380, 384, 384, 394, 394, 394, 394, 413, 413, 436, 436, 473, 473, 495, 495, 544, 544, 550, 550, 574, 574, 580, 580]}, "(0, ζ, 0)": {"ζ = 0": [0, 0, 0, 51, 65, 67, 68, 69, 71, 72, 72, 77, 78, 80, 82, 85, 91, 93, 93, 96, 98, 101, 115, 119, 123, 129, 142, 149, 155, 162, 165, 170, 175, 178, 181, 184, 226, 227, 244, 249, 249, 268, 270, 276, 279, 287, 290, 293, 297, 301, 325, 330, 332, 335, 336, 336, 348, 349, 365, 372, 380, 381, 382, 383, 384, 393, 394, 395, 422, 426, 442, 446, 466, 478, 492, 500, 537, 546, 546, 551, 574, 575, 575, 581], "ζ = 1/4": [60, 61, 75, 77, 78, 88, 90, 91, 91, 96, 102, 108, 108, 110, 115, 118, 118, 123, 124, 126, 129, 133, 142, 145, 146, 149, 149, 155, 156, 156, 165, 166, 167, 169, 174, 180, 227, 229, 242, 245, 255, 262, 263, 272, 291, 293, 314, 315, 317, 319, 323, 332, 333, 336, 346, 351, 352, 356, 373, 375, 386, 387, 391, 394, 402, 403, 405, 418, 420, 426, 428, 434, 449, 464, 465, 466, 524, 532, 534, 537, 546, 551, 551, 555], "ζ = 1/2": [77, 77, 80, 80, 86, 86, 90, 90, 109, 109, 111, 111, 118, 118, 122, 122, 128, 128, 128, 128, 134, 134, 142, 142, 157, 157, 168, 168, 185, 185, 189, 189, 195, 195, 200, 200, 237, 237, 242, 242, 248, 248, 254, 254, 310, 310, 310, 310, 326, 326, 340, 340, 342, 342, 351, 351, 366, 366, 376, 376, 393, 393, 397, 397, 401, 401, 408, 408, 430, 430, 436, 436, 437, 437, 439, 439, 517, 517, 518, 518, 533, 533, 535, 535]}, "(0, 0, ζ)": {"ζ = 0": [0, 0, 0, 51, 65, 67, 68, 68, 71, 72, 72, 77, 78, 80, 82, 85, 91, 93, 93, 96, 98, 101, 115, 119, 126, 129, 147, 149, 155, 162, 165, 170, 175, 179, 181, 184, 226, 229, 244, 249, 249, 253, 270, 276, 279, 286, 290, 293, 297, 301, 325, 330, 332, 335, 336, 336, 349, 349, 357, 365, 373, 380, 382, 383, 384, 393, 394, 395, 422, 426, 442, 446, 466, 472, 492, 500, 543, 546, 548, 551, 574, 575, 579, 581], "ζ = 1/4*": [19, 19, 35, 47, 55, 63, 67, 70, 73, 73, 76, 79, 80, 80, 81, 85, 87, 92, 92, 94, 97, 102, 105, 120, 132, 137, 138, 150, 156, 160, 164, 172, 173, 179, 183, 184, 225, 228, 249, 251, 254, 255, 270, 272, 275, 287, 291, 291, 297, 303, 318, 331, 332, 333, 336, 345, 348, 350, 350, 366, 377, 378, 381, 387, 387, 393, 393, 394, 422, 425, 443, 445, 467, 472, 493, 499, 543, 546, 549, 551, 572, 576, 578, 582], "ζ = 1/2": [36, 36, 38, 38, 65, 65, 66, 66, 73, 73, 76, 76, 80, 80, 83, 83, 84, 84, 93, 93, 95, 95, 118, 118, 133, 133, 144, 144, 158, 158, 166, 166, 177, 177, 184, 184, 226, 226, 254, 254, 262, 262, 263, 263, 281, 281, 290, 290, 301, 301, 319, 319, 334, 334, 337, 337, 352, 352, 360, 360, 375, 375, 388, 388, 390, 390, 393, 393, 423, 423, 443, 443, 470, 470, 496, 496, 544, 544, 551, 551, 573, 573, 581, 581]}}, "density_of_states": {"bin_width_cm-1": 40, "percent_of_modes": [0, 7, 15, 11, 9, 3, 7, 5, 10, 9, 8, 4, 2, 7, 2]}, "mean_frequency_cm-1": 271, "mean_frequency_by_element_cm-1": {"Ba": 119, "Lu": 135, "O": 377}, "debye_temperature_of_the_mean_frequency_K": 519, "widest_gap_cm-1": 16, "branch_groups": [{"branches": 36, "range_cm-1": [0, 200], "kinetic_energy_percent": {"Lu": 63, "Ba": 33}}, {"branches": 40, "range_cm-1": [216, 500], "kinetic_energy_percent": {"O": 97}}, {"branches": 8, "range_cm-1": [514, 582], "kinetic_energy_percent": {"O": 98}}], "zero_point_energy_meV_per_atom": 50.4, "vibrational_free_energy_meV_per_atom": {"50 K": 50, "100 K": 48, "200 K": 35, "298 K": 13, "600 K": -93, "1000 K": -291}, "vibrational_entropy_J_per_K_mol_atoms": {"50 K": 2.2, "100 K": 7.4, "200 K": 17.3, "298 K": 25.1, "600 K": 41.0, "1000 K": 53.4}, "isochoric_heat_capacity_J_per_K_mol_atoms": {"50 K": 4.7, "100 K": 10.6, "200 K": 17.9, "298 K": 21.1, "600 K": 23.9, "1000 K": 24.5}, "isochoric_specific_heat_at_298_K_J_per_g_K": 0.268, "mean_on_site_force_constant_N_per_m": {"Ba": 133, "Lu": 231, "O": 144}, "rms_displacement_along_one_axis_at_298_K_Å": {"Ba": 0.076, "Lu": 0.064, "O": 0.078}, "rms_displacement_along_one_axis_at_0_K_Å": {"Ba": 0.034, "Lu": 0.029, "O": 0.056}, "rms_displacement_by_axis_at_298_K_Å": {"Ba": {"a": 0.073, "b": 0.072, "c": 0.082}, "Lu": {"a": 0.065, "b": 0.061, "c": 0.064}, "O": {"a": 0.079, "b": 0.074, "c": 0.08}}}, "structure": {"cell": {"a": 10.299, "b": 3.379, "c": 11.93}, "sites": [["Ba", "4c", 0.2463, 0.25, 0.1499], ["Lu", "4c", 0.0724, 0.25, 0.3897], ["Lu", "4c", 0.0782, 0.25, 0.8921], ["O", "4c", 0.07, 0.25, 0.5738], ["O", "4c", 0.2908, 0.25, 0.8461], ["O", "4c", 0.3866, 0.25, 0.5179], ["O", "4c", 0.4804, 0.25, 0.2825]], "relaxed_in": "r²SCAN", "starting_structure": "a calculated one from the Materials Project"}, "ground_state": {"method": "r²SCAN", "program": "dft", "energy_above_hull_meV_per_atom": 0, "magnetic_order": "none"}, "notes_on_the_results": {"notes": ["The optical frequencies at Γ are without the shift of the longitudinal modes, which takes none above the highest.", "The zone's boundary is listed only where a wave doubles the cell. The softest mode there has 63% of its kinetic energy on Lu and 28% on Ba, and moves the atoms mostly along b.", "The remaining notes are on the crystal's structure and ground state.", "Learned potentials relaxed some other structures of this formula and put them higher, and DFT didn't calculate them, so one may still be lower."]}, "run_times": {"this_property": ["r²SCAN single point (28 atoms, 32 k-points): 41 s on 4 vCPUs (AMD EPYC).", "r²SCAN single point, 158 runs: from 13 s (28 atoms, 32 k-points) to 2.8 min (112 atoms, 2×2×2 k-mesh) on 16 vCPUs, summing to 1.8 h.", "r²SCAN DFPT permittivity and Born charges with their ground state (28 atoms, 24 k-points, further k-points of its own for the field's response): 2.8 min on 4 vCPUs (Intel Xeon 6975P-C).", "phonopy, phonon spectrum and thermal properties from given force constants (28 atoms): 10 s on 4 vCPUs (Intel Xeon).", "phonopy, phonon density of states from given force constants (28 atoms): 2 s on 4 vCPUs (Intel Xeon).", "phonopy, phonon dispersion from given force constants (28 atoms): 2 s on 4 vCPUs (Intel Xeon).", "Together these used 30 vCPU-hours."]}}